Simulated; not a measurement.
{"formula": "Ba3Ca4Ag4", "space_group": "Immm", "property": "plasma frequency and Fermi velocity", "method": {"name": "r²SCAN", "program": "The DFT code and BoltzTraP2 26.3.1", "known_error": "In our tests on 28 metals, its plasma frequencies missed the measured ones by 13% in the median and were mostly too high, most of all in the magnets Fe and FeSn, at 1.7 and 2.6 times the measured."}, "notes": ["BoltzTraP2 interpolated the bands from 639 irreducible k-points. The sums over the Fermi surface are at 300 K, without spin–orbit coupling. The plasma frequency is Drude's, unscreened. All electrons are taken to have one mean free path λ, which isn't calculated. Correlations that make electrons heavier are left out."], "values": {"plasma_frequency_eV": 2.64, "rms_fermi_velocity_1e5_m_per_s": 3.34, "resistivity_times_mean_free_path_1e-16_ohm_m2": 25.8, "lowest_plasma_frequency_eV": 2.48, "highest_plasma_frequency_eV": 2.91, "resistivity_times_mean_free_path_along_best_axis_1e-16_ohm_m2": 21.3, "resistivity_times_mean_free_path_along_worst_axis_1e-16_ohm_m2": 29.9}, "structure": {"cell": {"a": 4.43, "b": 9.777, "c": 18.122}, "sites": [["Ba", "2a", 0, 0, 0], ["Ba", "4j", 0.5, 0, 0.3949], ["Ca", "8l", 0, 0.3129, 0.3256], ["Ag", "4h", 0, 0.2153, 0.5], ["Ag", "4i", 0, 0, 0.2443]], "relaxed_in": "r²SCAN", "starting_structure": "a calculated one from the Alexandria database"}, "ground_state": {"method": "r²SCAN", "program": "dft", "energy_above_hull_meV_per_atom": 45, "magnetic_order": "none"}, "notes_on_the_results": {"notes": ["The plasma frequency is 2.91 eV along c, 2.51 along a and 2.48 along b, with a root mean square of 2.64. On their own k-mesh, these sums have 0.85 states per eV and atom at the Fermi level.", "The resistivity times λ is 21.3 × 10⁻¹⁶ Ω m² along c, 28.0 along a and 29.9 along b, with a harmonic mean of 25.8."]}, "run_times": {"this_property": ["r²SCAN single point with band energies, 7 runs (11 atoms, 135 k-points): from 14 s (bands at 48 k-points) to 35 s (bands at 639 k-points) on 16 vCPUs (AMD EPYC), summing to 2.8 min.", "BoltzTraP2, band interpolation and Boltzmann transport, 4 runs (11 atoms, 9 bands): from 2 s (48 irreducible k-points) to 4 s (639 irreducible k-points) on 4 vCPUs (AMD EPYC), summing to 12 s.", "Together these used 46 vCPU-minutes."]}}